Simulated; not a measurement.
{"formula": "PbZrO3", "space_group": "Imma", "property": "large polarons", "method": {"name": "r²SCAN, by Fröhlich's model and Feynman's solution of it, from the band masses, the Born charges and the vibrations at Γ", "program": "dft", "known_error": "In our tests on six simple semiconductors and halides, the electrons' coupling lay within 20% of the value that follows from measurements in five (listed by Devreese, arXiv:cond-mat/0004497) and was half of it in CuCl (whose measured phonon we took from memory), and holes, edges of d or f bands and compounds of Pb, Bi or Po weren't tested."}, "notes": ["The values leave out spin–orbit coupling.", "The remaining notes are on the crystal's structure and ground state.", "The gap in r²SCAN is typically 20 to 30% too narrow, by our tests.", "With spin–orbit coupling a gap in r²SCAN is usually too narrow, so it needn't be nearer the real one than the gap without."], "caution": "Some of these results are doubtful; see the notes after them.", "structure": {"cell": {"a": 5.857, "b": 8.196, "c": 5.897}, "sites": [["Pb", "4e", 0, 0.25, 0.481], ["Zr", "4a", 0, 0, 0], ["O", "4e", 0, 0.25, 0.9249], ["O", "8g", 0.25, 0.0455, 0.25]], "relaxed_in": "r²SCAN", "starting_structure": "a calculated one from the Open Quantum Materials Database"}, "values": {"electron_frohlich_coupling": null, "electron_polaron_binding_meV": null, "electron_polaron_mass_m_e": null, "hole_frohlich_coupling": null, "hole_polaron_binding_meV": null, "hole_polaron_mass_m_e": null, "mean_longitudinal_polar_phonon_meV": null}, "ground_state": {"method": "r²SCAN", "program": "dft", "energy_above_hull_meV_per_atom": 47, "magnetic_order": "none"}, "notes_on_the_results": {"notes": ["A vibration at Γ is imaginary, at 67i cm⁻¹, so the crystal would distort. That vibration's kinetic energy is 59% O and 31% Pb. The model can't be solved with that vibration. ε∞, which doesn't depend on the vibrations, is 5.92.", "The remaining notes are on the crystal's structure and ground state.", "Another structure of this formula, a measured one (COD 2003071) in space group Pbam, lies 13 meV per atom below the crystal."]}, "run_times": {"this_property": ["r²SCAN DFPT Γ-point phonons, permittivity and Born charges with their ground state (10 atoms, 5×5×5 k-mesh, further k-points of its own for the field's response): 30 s on 16 vCPUs (AMD EPYC).", "r²SCAN single point with band energies, 5 runs (10 atoms, 4×4×4 k-mesh): from 7 s (bands at 1 k-point) to 13 s (bands at 105 k-points) on 4 vCPUs (AMD EPYC), summing to 49 s.", "Together these used 11 vCPU-minutes."]}}